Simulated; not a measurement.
{"formula": "TaV3Mn4", "space_group": "Pmmm", "property": "electric field gradients and quadrupole couplings", "method": {"name": "r²SCAN", "program": "dft", "known_error": "In our tests on 74 crystals, none a known magnet or with a U, 83 quadrupole couplings lay typically 10% from the measured ones, but small ones can be far off, and in four salts with nearly degenerate d orbitals Fe's Mössbauer splittings were mostly 1.6 to 3 times too large."}, "notes": ["The gradients are for atoms at rest. Vzz is the tensor's principal value of largest size. A coupling is the size of eQVzz/h, for the isotope's tabulated quadrupole moment Q (Stone, IAEA, INDC(NDS)-0833, 2021). A site's number counts its element's sites in the structure's order.", "Spin–orbit coupling is left out, which can move the gradients at and beside Ta. In our tests it moved some heavy elements' by next to nothing, and Bi's in Bi₂Se₃ by over half.", "The gradients are those of the magnetic state, whose order, uneven filling of the orbitals or slight distortion can give a site a gradient or an asymmetry that the structure's symmetry forbids. Where it makes a site's atoms differ, the largest is given. An NQR line leaves out the hyperfine field of that order, which would split it.", "The remaining notes are on the crystal's structure and ground state.", "r²SCAN can give a metal moments that are too large, or that the real one lacks, and can choose the wrong order.", "r²SCAN's large moments on V made several metals' volumes over 5% too large in our tests."], "caution": "Some of these results are doubtful; see the notes after them.", "values": {"sites": {"Ta": {"Vzz_1e21_V_per_m2": -3.91, "asymmetry": 0.46, "isotope": "181Ta", "quadrupole_coupling_size_MHz": 300, "highest_NQR_line_MHz": 62.8}, "V1": {"Vzz_1e21_V_per_m2": -0.15, "asymmetry": 0.02, "Vzz_axis": "along a", "isotope": "51V", "quadrupole_coupling_size_MHz": 0.185, "highest_NQR_line_MHz": 0.04}, "V2": {"Vzz_1e21_V_per_m2": 0.48, "asymmetry": 0.17, "Vzz_axis": "along a", "isotope": "51V", "quadrupole_coupling_size_MHz": 0.605, "highest_NQR_line_MHz": 0.129}, "Mn1": {"Vzz_1e21_V_per_m2": 1.23, "asymmetry": 0.33, "isotope": "55Mn", "quadrupole_coupling_size_MHz": 9.82, "highest_NQR_line_MHz": 2.89}, "Mn2": {"Vzz_1e21_V_per_m2": -0.38, "asymmetry": 0.71, "isotope": "55Mn", "quadrupole_coupling_size_MHz": 3.01, "highest_NQR_line_MHz": 0.835}, "Mn3": {"Vzz_1e21_V_per_m2": 0.42, "asymmetry": 0.57, "isotope": "55Mn", "quadrupole_coupling_size_MHz": 3.35, "highest_NQR_line_MHz": 0.952}}}, "structure": {"cell": {"a": 3, "b": 4.239, "c": 8.547}, "sites": [["Ta", "1a", 0, 0, 0], ["V", "1c", 0, 0, 0.5], ["V", "2r", 0, 0.5, 0.2515], ["Mn", "1f", 0.5, 0.5, 0], ["Mn", "1h", 0.5, 0.5, 0.5], ["Mn", "2s", 0.5, 0, 0.2583]], "relaxed_in": "r²SCAN", "starting_structure": "a calculated one from the Alexandria database"}, "ground_state": {"method": "r²SCAN", "program": "dft", "energy_above_hull_meV_per_atom": 57, "magnetic_order": "ferrimagnetic"}, "notes_on_the_results": {"notes": ["By Löwdin's projections, V1's d orbitals hold 3.94 electrons, and dxy + dx²−y² − (dxz + dyz)/2 − dz² is 0.00, with z along the axis of Vzz; V2's d orbitals hold 3.90 electrons, and dxy + dx²−y² − (dxz + dyz)/2 − dz² is 0.00, with z along the axis of Vzz. These counts move charge from anions to cations, so they compare only between sites with like neighbours, and to about 0.03 electron. A positive imbalance makes Vzz more positive, but uneven p orbitals, which aren't counted, often outweigh it.", "At Ta, Mn1, Mn2 and Mn3, a coarser mesh of k-points may change the gradient by up to a quarter, or by 0.04 × 10²¹ V/m² where it is small."]}, "run_times": {"this_property": ["r²SCAN single point with electric field gradients, 2 runs (8 atoms, spin-polarised): 78 s (1,650 k-points) and 2.0 min (3,528 k-points) on 16 vCPUs (AMD EPYC).", "r²SCAN single point (8 atoms, 800 k-points, spin-polarised): 39 s on 16 vCPUs (AMD EPYC).", "Together these used 63 vCPU-minutes."]}}